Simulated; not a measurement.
{"formula": "TlBi2CrO6", "space_group": "R3", "property": "magnetic ground state among collinear orders", "method": {"name": "r²SCAN+U (U = 1 eV on Cr)", "program": "dft", "known_error": "On oxides and halides with a U in our tests, it told rightly whether a magnet has a net moment or is an antiferromagnet in 158 of 184, missed measured ordered moments by 0.3 μB on average, and gave an order to 10 of 11 that really have none. Its competing phases and elements may have used any of our builds. Put on one zero, their energies agreed within 0.13 meV per atom in nine of ten, but about one magnetic run in fifty ended in another state."}, "notes": ["The moments are spins alone, and a site's is that within a sphere whose radius is about 0.4 of its atom's shortest bond.", "The values with spin–orbit coupling rest on a further run, with no atom moved and the spins started along c. All the others leave it out.", "In our tests on oxides, the gap in r²SCAN with a U missed measured ones by 0.5 eV on average, and was about as often too wide as too narrow."], "caution": "Some of these results are doubtful; see the notes after them.", "structure": {"cell": {"a": 5.791, "c": 14.228}, "sites": [["Bi", "3a", 0, 0, 0], ["Bi", "3a", 0, 0, 0.4932], ["Tl", "3a", 0, 0, 0.2243], ["Cr", "3a", 0, 0, 0.7089], ["O", "9b", 0.0988, 0.3874, 0.2814], ["O", "9b", 0.0842, 0.7416, 0.7744]], "relaxed_in": "r²SCAN+U (U = 1 eV on Cr)", "starting_structure": "a guess, made by putting other elements into a known structure and scaling its cell"}, "values": {"magnetic_order": "ferromagnetic", "kind_of_order_is_decided_in_this_method": false, "net_moment_μB_per_formula_unit": 3.0, "magnetisation_T": 0.25, "site_moments_μB": {"Cr": 2.45}, "with_spin_orbit": {"sizes_of_spin_moments_μB": {"Cr": 2.45}, "net_spin_moment_μB_per_formula_unit": 2.99}, "without_it_on_the_same_k_points": {"sizes_of_spin_moments_μB": {"Cr": 2.45}, "net_spin_moment_μB_per_formula_unit": 3.0}, "list_of_orders": [{"order": "parallel spins", "energy_meV_per_magnetic_atom": 0}, {"order": "spins opposed in half of the Cr–Cr pairs at 5.80 Å", "energy_meV_per_magnetic_atom": 0.4}, {"order": "spins opposed in 1/4 of the Cr–Cr pairs at 5.80 Å", "energy_meV_per_magnetic_atom": 1.0}, {"order": "spins opposed in 2/3 of the Cr–Cr pairs at 5.80 Å", "energy_meV_per_magnetic_atom": 1.2}]}, "ground_state": {"method": "r²SCAN+U", "program": "dft", "energy_above_hull_meV_per_atom": 97}, "notes_on_the_results": {"notes": ["By their coarse meshes of k-points, the list's energies can be several meV off.", "The magnetic order is undecided, since the lowest states are too close to rank with confidence. One of them has opposed spins and no net moment, and the values are for another.", "This is the lowest state found from six collinear starts. The list's distances and energies, per Cr, are from rougher runs with fewer k-points, on the structure relaxed from parallel spins. With the full k-points, and relaxed only where that promised a gain, the best other state lies 0.4 meV per Cr higher. The gap depends on the order: in r²SCAN+U and on the same k-points, another state, with opposed spins and no net moment, has a gap that is 0.25 eV wider. The list leaves out the state without moments, which lies at +2996."]}}